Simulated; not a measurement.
{"formula": "Ru2VGe", "space_group": "Fm-3m", "property": "Mössbauer parameters", "of": {"nucleus": "99Ru"}, "method": {"name": "r²SCAN", "program": "dft", "known_error": "In our tests its isomer shifts missed 11 measured ones by 0.06 mm/s on average, of a range of 1.9."}, "notes": ["The parameters are for atoms at rest. Velocities are for the γ ray of 89.4 keV.", "The hyperfine field rests on the calculated magnetic order, leaves out its orbital and dipolar parts, which can be as large, and isn't given as a value. In our tests on two oxides, with parallel spins, it was 0.9 and 2.9 times the measured one.", "The isomer shift is against Ru metal, from the density at the nucleus by a straight line that is fitted to the measured shifts of 11 sites. Four of those are complex ions, which we calculated in salts of our own choice.", "The remaining notes are on the crystal's structure and ground state.", "r²SCAN can give a metal moments that are too large, or that the real one lacks, and can choose the wrong order."], "caution": "The crystal's structure or ground state is in some doubt; see the notes after the results.", "values": {"sites": {"Ru": {"isomer_shift_mm_per_s": -0.43, "quadrupole_coupling_mm_per_s": 0, "contact_hyperfine_field_T": null}}}, "structure": {"cell": {"a": 5.983}, "sites": [["Ru", "8c", 0.25, 0.25, 0.25], ["V", "4a", 0, 0, 0], ["Ge", "4b", 0.5, 0.5, 0.5]], "relaxed_in": "r²SCAN", "starting_structure": "a calculated one from the Materials Project"}, "ground_state": {"method": "r²SCAN", "program": "dft", "energy_above_hull_meV_per_atom": 0, "magnetic_order": "ferromagnetic", "kind_of_order_is_decided_in_this_method": false}, "notes_on_the_results": {"notes": ["At Ru the calculation gives a contact hyperfine field of +4.2 T, counted as positive along the crystal's net spin moment.", "By Löwdin's projections, Ru's d orbitals hold 7.49 electrons. These counts move charge from anions to cations, so they compare only between sites with like neighbours, and to about 0.03 electron.", "The remaining notes are on the crystal's structure and ground state.", "The magnetic order is undecided, since the lowest states are too close to rank with confidence."]}, "run_times": {"this_property": ["r²SCAN single point with electric field gradients (4 atoms, 27×27×27 k-mesh, spin-polarised): 29 s on 16 vCPUs (AMD EPYC).", "r²SCAN single point with electric field gradients (4 atoms, 19×19×19 k-mesh, spin-polarised): 33 s on 4 vCPUs (AMD EPYC).", "r²SCAN single point (4 atoms, 16×16×16 k-mesh, spin-polarised): 32 s on 4 vCPUs (AMD EPYC).", "Together these used 12 vCPU-minutes."]}}